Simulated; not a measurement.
{"material": "Fm-3m CoSi₂(111) on Pm-3m PrMg(111)", "family": "joints between two conductors", "design": {"substrate": "PrMg", "film": "CoSi2", "fit": 1}, "method": "One abrupt interface between two stoichiometric slabs in vacuum, at 0 K, with the film strained to the substrate. Indices are on the axes of each space group's standard setting. Each crystal was relaxed beforehand in r²SCAN+rVV10 in VASP. The learned potential PET-MAD ranked its faces and endings, and with D3 chose the arrangement, and but for magnetic metals and some other magnets set the film's thinning and inner displacements and each slab's far face, which DFT holds as they are. r²SCAN+rVV10 in our DFT code (PAW, 480 eV, dipole correction) relaxed up to 6 Å on each side of the interface, and the same atoms of each slab alone, for up to three pairs of endings. The values are those of the pair with the highest work of separation less the cost of its two cuts, which is the potential's less what the bare slabs gain in DFT.", "check_against_measurements": {"summary": "The works were compared with published values for 30 pairs. The 6 pairs of solid elements, whose values rest on estimated surface energies, were 0.27 J/m² off (root mean square), but the 24 of a metal on a carbide, nitride or boride, mostly measured as liquid drops and then raised by 28% (the median by which the solid metals' calculated surface energies exceed their liquids' measured surface tensions), were 1.3 J/m² too high on average, and their differences hardly beat predicting none (1.15 against 1.26 J/m²). The work functions of 41 faces, nearly all of elements, were 0.31 eV off, and 0.11 eV too low on average. Works between other compounds, and the distance, are unchecked. About a fifth of the library was added after this comparison: most of its magnets, ordered alloys and semimetals, every crystal of over 24 atoms, and those with Pr, Nd or a noble gas.", "properties": {"work of separation": {"bar": "missed, with an error in a change of 1.18 J/m², against a bar of 0.45 and 1.44 for predicting no change", "least_change_taken_as_resolved": "1.45 J/m²"}, "contact potential": {"bar": "missed, with an error in a change of 0.41 eV, against a bar of 0.30 and 0.82 for predicting no change", "least_change_taken_as_resolved": "0.45 eV"}}}, "warnings": ["The 4f electrons of Pr are held in the core, as for a trivalent atom, by pslibrary's PAW files with an added f projector that was set by agreement with VASP.", "Nothing tests how far the two crystals would react in time, or whether this interface could be grown. Other faces, endings or oxygen contents can give very different values."], "caution": "Some of these results are doubtful; see the notes after them.", "substrate": {"formula": "PrMg", "space_group": "Pm-3m", "lattice_lengths_A": [3.909, 3.909, 3.909], "face": "(111)", "cells_in_the_ending": 1, "outer_planes_before_relaxing": "Pr, Mg at 1.1 Å, Pr at 2.3 Å", "on_the_relaxed_bare_face": "each element's outermost atom lies at a depth of 0.0 Å for Pr and 1.1 Å for Mg", "bare_work_function_eV": 2.52}, "film": {"formula": "CoSi2", "space_group": "Fm-3m", "lattice_lengths_A": [5.308, 5.308, 5.308], "face": "(111)", "cells_in_the_ending": 1, "outer_planes_before_relaxing": "Si, Co at 0.8 Å, Si at 1.5 Å", "on_the_relaxed_bare_face": "each element's outermost atom lies at a depth of 0.0 Å for Si and 0.7 Å for Co", "note": "The lattice lengths are the unstrained crystal's, and the bare levels the strained film's.", "bare_work_function_eV": 5.22}, "fit": "9 cells of CoSi₂(111) on 4 of PrMg(111), with [01-1] along [10-1], in 105.9 Å² and 156 atoms; the film is strained by −1.8% and −1.8% in the plane and +1.6% along its normal", "values": {"work_of_separation_J_per_m2": 3.06, "shortest_distance_across_A": 2.62, "contact_potential_eV": 2.7}, "standard_errors": {}, "definitions": {"work_of_separation_J_per_m2": "The energy to part the interface into two relaxed slabs, with the film still strained.", "shortest_distance_across_A": "The shortest distance between an atom of the substrate and one of the film.", "contact_potential_eV": "The film's work function less the substrate's, on the bare faces that join."}, "search": ["the learned potential PET-MAD, with D3's dispersion, relaxed 32 placings of 2 pairs of endings, and has a work of separation of 2.96 J/m² for this one", "PrMg ends, before relaxing and in one cell of its face, in Pr, Mg at 1.1 Å, Pr at 2.3 Å", "CoSi₂ ends, before relaxing and in one cell of its face, in Si, Co at 0.8 Å, Si at 1.5 Å", "the potential has no spin, and was given La in place of Pr"], "other_endings": ["in the same DFT with PrMg ending in Mg, Pr at 1.1 Å, Mg at 2.3 Å, which ranks 0.37 J/m² behind: contact potential +1.73 eV and work of separation 2.68 J/m², with a bare work function of 3.49 eV for PrMg and Si–Mg nearest across (its joined cell's furthest atom, of Pr, moved 1.97 Å; less sure, for a rearranged joined cell, a rearranged bare slab and a slab that may have changed form)"], "bonding": "shortest distance across 2.62 Å (Si–Mg, the film's atom first); contacts within 1.17 times their covalent radii and 0.7 Å of both atoms' shortest: Si–Mg 8.5 per nm² at 2.62–2.75 Å, Si–Pr 23.6 per nm² at 2.86–3.49 Å, Co–Mg 4.7 per nm² at 3.00–3.11 Å, Co–Pr 17.0 per nm² at 3.28–3.52 Å", "structure": {"cell_A": [[11.058, 0.0, 0.0], [-5.529, 9.576, 0.0], [0.0, 0.0, 38.4]], "symbols": "Mg Pr Mg Pr Mg Pr Mg Pr Mg Pr Mg Pr Mg Pr Mg Pr Mg Pr Mg Pr Mg Pr Mg Pr Mg Pr Mg Pr Mg Pr Mg Pr Mg Pr Mg Pr Mg Pr Mg Pr Mg Pr Mg Pr Mg Pr Mg Pr Si Co Si Si Co Si Si Co Si Si Co Si Si Co Si Si Co Si Si Co Si Si Co Si Si Co Si Si Co Si Si Co Si Si Co Si Si Co Si Si Co Si Si Co Si Si Co Si Si Co Si Si Co Si Si Co Si Si Co Si Si Co Si Si Co Si Si Co Si Si Co Si Si Co Si Si Co Si Si Co Si Si Co Si Si Co Si Si Co Si Si Co Si Si Co Si Si Co Si Si Co Si Si Co Si Si Co Si", "substrate_atoms": 48, "positions_from_the_learned_potential_A": [[0.0, 3.18, 6.95], [2.76, 1.58, 7.87], [5.53, 9.56, 8.79], [-0.0, 3.19, 10.12], [2.76, 1.59, 11.25], [0.0, 0.0, 12.39], [0.0, 3.19, 13.52], [2.9, 1.73, 14.83], [-3.83, 8.65, 16.25], [-0.02, 2.22, 16.7], [2.04, 0.71, 19.01], [5.48, 7.36, 18.75], [-2.76, 7.97, 6.95], [-0.0, 6.37, 7.87], [8.29, 4.78, 8.79], [-2.77, 7.98, 10.12], [0.0, 6.38, 11.25], [-2.76, 4.79, 12.39], [-2.76, 7.98, 13.52], [-0.02, 6.28, 14.87], [-2.81, 5.0, 15.86], [-1.93, 7.3, 18.83], [-0.06, 4.66, 18.88], [7.6, 3.89, 18.86], [5.53, 3.18, 6.95], [8.29, 1.58, 7.87], [-0.0, 9.56, 8.79], [5.53, 3.19, 10.12], [8.29, 1.59, 11.25], [5.53, -0.0, 12.39], [5.53, 3.19, 13.52], [8.18, 1.69, 14.93], [-0.01, 9.35, 15.8], [5.55, 0.92, 18.87], [8.97, 0.75, 19.12], [1.78, 7.3, 18.85], [2.77, 7.97, 6.95], [5.53, 6.37, 7.87], [2.76, 4.78, 8.79], [2.76, 7.98, 10.12], [5.53, 6.38, 11.25], [2.76, 4.79, 12.39], [2.76, 7.98, 13.52], [5.45, 6.31, 14.72], [2.69, 4.92, 15.85], [3.45, 8.31, 16.48], [5.5, 3.31, 16.37], [3.37, 3.95, 18.83], [-0.04, 4.06, 31.45], [9.18, 2.99, 30.8], [-0.04, 1.93, 29.98], [9.18, 2.99, 28.49], [-0.04, 1.93, 27.68], [-0.04, 4.06, 26.87], [-0.04, 1.94, 25.41], [-0.04, 4.08, 24.61], [9.21, 2.98, 23.8], [-0.04, 4.13, 22.4], [-1.59, 2.83, 21.4], [0.01, 2.19, 19.82], [1.8, 7.25, 31.45], [-0.04, 6.18, 30.8], [1.81, 5.12, 29.98], [-0.04, 6.19, 28.49], [1.8, 5.12, 27.68], [1.8, 7.25, 26.87], [1.81, 5.12, 25.39], [1.81, 7.24, 24.58], [-0.04, 6.21, 23.81], [1.82, 7.25, 22.32], [-0.04, 6.22, 21.49], [1.75, 5.09, 20.9], [9.18, 0.86, 31.45], [1.81, 9.38, 30.8], [3.65, 8.31, 29.98], [1.8, 9.38, 28.49], [3.65, 8.31, 27.68], [9.18, 0.86, 26.87], [3.65, 8.3, 25.39], [9.18, 0.86, 24.61], [1.8, 9.37, 23.82], [9.14, 0.84, 22.4], [1.81, 9.37, 21.52], [3.72, 8.39, 20.9], [3.65, 4.06, 31.45], [1.81, 2.99, 30.8], [3.65, 1.93, 29.98], [1.8, 2.99, 28.49], [3.65, 1.93, 27.68], [3.65, 4.06, 26.87], [3.65, 1.93, 25.39], [3.63, 4.05, 24.53], [1.77, 2.98, 23.8], [3.61, 4.04, 22.26], [1.55, 2.85, 21.43], [3.58, 1.92, 20.89], [5.49, 7.25, 31.45], [3.65, 6.18, 30.8], [5.49, 5.12, 29.98], [3.65, 6.19, 28.49], [5.49, 5.12, 27.68], [5.49, 7.25, 26.87], [5.49, 5.12, 25.35], [5.49, 7.28, 24.51], [3.65, 6.18, 23.76], [5.49, 7.24, 22.27], [3.67, 6.19, 21.41], [5.49, 5.09, 20.68], [1.8, 0.86, 31.45], [5.49, 9.38, 30.8], [-3.72, 8.31, 29.98], [5.49, 9.38, 28.49], [-3.72, 8.31, 27.68], [1.8, 0.86, 26.87], [-3.73, 8.3, 25.39], [1.8, 0.86, 24.61], [5.49, 9.41, 23.77], [1.84, 0.85, 22.4], [-0.04, 0.28, 21.27], [-3.81, 8.4, 20.87], [7.33, 4.06, 31.45], [5.49, 2.99, 30.8], [7.33, 1.93, 29.98], [5.49, 2.99, 28.49], [7.33, 1.93, 27.68], [7.33, 4.06, 26.87], [7.33, 1.94, 25.39], [7.35, 4.05, 24.52], [5.49, 2.99, 23.77], [7.36, 4.05, 22.26], [5.49, 2.99, 21.43], [7.4, 1.92, 20.95], [-1.88, 7.25, 31.45], [7.34, 6.18, 30.8], [-1.88, 5.12, 29.98], [7.33, 6.19, 28.49], [-1.88, 5.12, 27.68], [-1.88, 7.25, 26.87], [-1.89, 5.13, 25.39], [-1.89, 7.25, 24.57], [7.33, 6.18, 23.76], [-1.91, 7.25, 22.31], [7.31, 6.2, 21.38], [-1.83, 5.08, 20.89], [5.49, 0.86, 31.45], [-1.88, 9.38, 30.8], [-0.04, 8.31, 29.98], [-1.88, 9.38, 28.49], [-0.04, 8.31, 27.68], [5.49, 0.86, 26.87], [-0.04, 8.31, 25.39], [5.48, 0.87, 24.57], [-1.88, 9.37, 23.81], [5.48, 0.87, 22.32], [-1.9, 9.37, 21.49], [-0.05, 8.34, 20.89]], "relaxed_positions_A": [[0.0, 3.18, 6.95], [2.76, 1.58, 7.87], [5.53, 9.56, 8.79], [-0.0, 3.19, 10.12], [2.76, 1.59, 11.25], [0.0, 0.0, 12.39], [0.0, 3.19, 13.52], [2.94, 1.72, 14.7], [-3.6, 8.55, 16.33], [0.1, 2.17, 16.74], [2.17, 0.53, 19.03], [5.57, 7.17, 18.85], [-2.76, 7.97, 6.95], [-0.0, 6.37, 7.87], [8.29, 4.78, 8.79], [-2.77, 7.98, 10.12], [0.0, 6.38, 11.25], [-2.76, 4.79, 12.39], [-2.76, 7.98, 13.52], [-0.01, 6.36, 14.88], [-2.74, 4.86, 15.85], [-1.79, 7.13, 18.92], [0.01, 4.42, 19.09], [7.62, 3.78, 18.95], [5.53, 3.18, 6.95], [8.29, 1.58, 7.87], [-0.0, 9.56, 8.79], [5.53, 3.19, 10.12], [8.29, 1.59, 11.25], [5.53, 0.0, 12.39], [5.53, 3.19, 13.52], [8.14, 1.7, 14.66], [0.01, 9.43, 15.84], [5.59, 0.77, 19.02], [9.04, 0.63, 19.23], [1.83, 7.12, 18.93], [2.77, 7.97, 6.95], [5.53, 6.37, 7.87], [2.76, 4.78, 8.79], [2.76, 7.98, 10.12], [5.53, 6.38, 11.25], [2.76, 4.79, 12.39], [2.76, 7.98, 13.52], [5.56, 6.27, 14.75], [2.74, 4.93, 15.88], [3.49, 8.58, 16.38], [5.51, 3.27, 16.37], [3.47, 3.8, 18.96], [0.02, 3.93, 31.55], [9.24, 2.87, 30.9], [0.02, 1.81, 30.08], [9.24, 2.87, 28.59], [0.02, 1.8, 27.79], [0.02, 3.93, 26.98], [0.03, 1.8, 25.49], [0.02, 3.93, 24.7], [9.26, 2.85, 23.88], [0.03, 3.99, 22.47], [-1.54, 2.71, 21.47], [0.14, 1.94, 19.97], [1.86, 7.12, 31.55], [0.02, 6.06, 30.9], [1.86, 5.0, 30.08], [0.02, 6.06, 28.59], [1.86, 4.99, 27.79], [1.86, 7.13, 26.98], [1.88, 4.98, 25.49], [1.89, 7.11, 24.68], [0.03, 6.07, 23.91], [1.88, 7.11, 22.41], [0.02, 6.08, 21.59], [1.84, 4.97, 20.99], [9.23, 0.74, 31.55], [1.86, 9.25, 30.9], [3.71, 8.19, 30.08], [1.86, 9.25, 28.59], [3.71, 8.19, 27.79], [9.24, 0.74, 26.98], [3.73, 8.18, 25.49], [9.25, 0.73, 24.69], [1.86, 9.24, 23.92], [9.21, 0.71, 22.47], [1.88, 9.23, 21.61], [3.75, 8.22, 20.97], [3.71, 3.93, 31.55], [1.86, 2.87, 30.9], [3.71, 1.81, 30.08], [1.86, 2.87, 28.59], [3.71, 1.8, 27.79], [3.71, 3.93, 26.98], [3.72, 1.8, 25.49], [3.7, 3.92, 24.63], [1.85, 2.86, 23.9], [3.68, 3.9, 22.35], [1.66, 2.75, 21.55], [3.65, 1.78, 20.98], [5.55, 7.12, 31.55], [3.71, 6.06, 30.9], [5.55, 5.0, 30.08], [3.71, 6.06, 28.59], [5.55, 4.99, 27.79], [5.55, 7.13, 26.98], [5.57, 4.99, 25.45], [5.56, 7.14, 24.62], [3.73, 6.05, 23.85], [5.56, 7.17, 22.34], [3.73, 6.06, 21.51], [5.55, 4.95, 20.8], [1.86, 0.74, 31.55], [5.55, 9.25, 30.9], [-3.66, 8.19, 30.08], [5.55, 9.25, 28.59], [-3.67, 8.19, 27.79], [1.86, 0.74, 26.98], [-3.66, 8.17, 25.49], [1.87, 0.73, 24.69], [5.56, 9.27, 23.86], [1.91, 0.71, 22.45], [0.02, 0.01, 21.42], [-3.7, 8.23, 20.94], [7.39, 3.93, 31.55], [5.55, 2.87, 30.9], [7.39, 1.81, 30.08], [5.55, 2.87, 28.59], [7.39, 1.8, 27.79], [7.39, 3.93, 26.98], [7.4, 1.81, 25.48], [7.42, 3.92, 24.62], [5.56, 2.87, 23.87], [7.44, 3.91, 22.35], [5.56, 2.85, 21.55], [7.46, 1.79, 21.02], [-1.82, 7.12, 31.55], [7.39, 6.06, 30.9], [-1.82, 5.0, 30.08], [7.39, 6.06, 28.59], [-1.82, 4.99, 27.79], [-1.82, 7.13, 26.98], [-1.82, 4.99, 25.49], [-1.83, 7.11, 24.67], [7.39, 6.05, 23.85], [-1.83, 7.12, 22.4], [7.38, 6.05, 21.5], [-1.78, 4.96, 20.98], [5.55, 0.74, 31.55], [-1.82, 9.25, 30.9], [0.02, 8.19, 30.08], [-1.82, 9.25, 28.59], [0.02, 8.19, 27.79], [5.55, 0.74, 26.98], [0.03, 8.18, 25.48], [5.56, 0.74, 24.67], [-1.81, 9.24, 23.9], [5.55, 0.72, 22.4], [-1.82, 9.23, 21.59], [0.03, 8.19, 20.95]], "largest_force_eV_per_A": 0.072}, "notes_on_the_results": {"warnings": ["The joined cell has rearranged, moving an atom of Mg in PrMg by 3.5 Å, and another search could end elsewhere.", "In the joined cell, through much of the slab of PrMg, some distances between neighbours have changed by about 0.6 Å beyond any strain, so it may no longer have the structure that is named."]}, "run_times": ["structure search with the learned potential PET-MAD and D3 (156 atoms): 456 s on 16 vCPUs (AMD EPYC).", "r²SCAN+rVV10 relaxation of a slab in our DFT code, 5 runs (48 to 156 atoms): 57 to 581 s each on 16 vCPUs (AMD EPYC).", "r²SCAN+rVV10 single point of a slab in our DFT code, 5 runs (48 to 156 atoms): 51 to 400 s each on 16 vCPUs (AMD EPYC)."]}